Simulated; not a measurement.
{"formula": "NaLiTa2S4", "space_group": "P-3m1", "property": "effective masses", "method": {"name": "r²SCAN without spin–orbit coupling or phonons, as the bare bands' conductivity masses, averaged over each edge's carriers at 300 K", "program": "The DFT code and BoltzTraP2 26.3.1", "known_error": "In our tests against HSE06 with spin–orbit coupling, r²SCAN's mean masses were 8% off for the electrons of 12 semiconductors and 13% off for the holes of nine, which were mostly too light."}, "notes": ["A carrier's mass is the harmonic mean over directions.", "The distance to the next band is the least at one k-point, among the states within 0.1 eV of the edge.", "Spin–orbit coupling on its heavy atoms can change the masses markedly.", "Coordinates of k are in the reciprocal axes of the conventional cell."], "values": {"electron_mass_mₑ": 0.57, "electron_masses_by_direction_mₑ": {"in the ab plane": 0.7, "along c": 0.42}, "electron_density_of_states_mass_mₑ": 1.9, "effective_density_of_conduction_states_at_300_K_per_cm3": 6.6e+19, "conduction_bottom_at": "near k = (0.16, 0.16, 0)", "distance_to_the_next_conduction_band_eV": 0.63, "hole_mass_mₑ": 0.59, "hole_masses_by_direction_mₑ": {"in the ab plane": 0.65, "along c": 0.51}, "hole_density_of_states_mass_mₑ": 0.59, "effective_density_of_valence_states_at_300_K_per_cm3": 1.1e+19, "valence_top_at": "Γ", "distance_to_the_next_valence_band_eV": 0.73}, "structure": {"cell": {"a": 3.37, "c": 13.55}, "sites": [["Na", "1a", 0, 0, 0], ["Li", "1b", 0, 0, 0.5], ["Ta", "2c", 0, 0, 0.2626], ["S", "2d", "1/3", "2/3", 0.1474], ["S", "2d", "1/3", "2/3", 0.378]], "relaxed_in": "r²SCAN", "starting_structure": "a calculated one from the Open Quantum Materials Database"}, "ground_state": {"method": "r²SCAN", "program": "dft", "energy_above_hull_meV_per_atom": 1, "magnetic_order": "none"}, "notes_on_the_results": {"notes": ["The remaining notes are on the crystal's structure and ground state.", "At its size, the gap in r²SCAN is typically 20 to 40% too narrow, by our tests, and can be under half the real one."]}, "run_times": {"this_property": ["r²SCAN single point with band energies, 2 runs (8 atoms, 225 k-points): 5 s (bands at 1 k-point) and 6 s (bands at 50 k-points) on 4 vCPUs (AMD EPYC).", "r²SCAN single point with band energies, 4 runs (8 atoms, 225 k-points): from 5 s (bands at 210 k-points) to 13 s (bands at 320 k-points) on 16 vCPUs, summing to 33 s.", "BoltzTraP2, band interpolation and Boltzmann transport (8 atoms, 3 bands, 482 irreducible k-points): 5 s on 4 vCPUs (AMD EPYC).", "Together these used 9.9 vCPU-minutes."]}}